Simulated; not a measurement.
{"formula": "InVO4", "space_group": "C2/m", "property": "band gap under pressure", "method": {"name": "r²SCAN, from cells of slightly less and more volume with the shape and atoms relaxed, at 0 K", "program": "dft", "known_error": "In our tests of r²SCAN on nine mostly stiff crystals without moments, the gap's dE/d ln V was on average 1.0 eV from the measured one and its dE/dP 7 meV per GPa, though a soft crystal's error per GPa can be many times that."}, "notes": ["The remaining notes are on the crystal's structure and ground state.", "A crystal with this formula and space group has been made, but this one began from another, predicted structure, and needn't have the same arrangement of atoms.", "In our tests on thirteen oxides of pentavalent V, the gap in r²SCAN was from 13% narrower than the measured one to 30% wider, and more often wider."], "caution": "Some of these results are doubtful; see the notes after them.", "values": {"gap_slope_with_pressure_meV_per_GPa": null, "gap_slope_with_log_volume_eV": null, "least_direct_gap_slope_with_log_volume_eV": null, "hydrostatic_bulk_modulus_GPa": 108}, "measured": ["Measured on InVO4 (Cmcm): bulk modulus 69 GPa (powder, synchrotron X-ray diffraction in a diamond-anvil cell).", "Measured on InVO4 (CrVO4-type, Cmcm): bulk modulus 69 GPa."], "structure": {"cell": {"a": 12.863, "b": 3.71, "c": 6.873, "beta": 106.64}, "sites": [["In", "4i", 0.1948, 0, 0.2923], ["V", "4i", 0.0944, 0, 0.7224], ["O", "4i", 0.0439, 0, 0.3523], ["O", "4i", 0.1299, 0, -0.0266], ["O", "4i", 0.2397, 0, 0.6473], ["O", "4i", 0.3824, 0, 0.3101]], "relaxed_in": "r²SCAN", "starting_structure": "a guess, made by putting other elements into a known structure and scaling its cell"}, "ground_state": {"method": "r²SCAN", "program": "dft", "energy_above_hull_meV_per_atom": 112, "band_gap_eV": 2.33, "magnetic_order": "none"}, "notes_on_the_results": {"notes": ["With 2% less and more volume (steps of 0.02 in ln V), and the shape and atoms relaxed, the pressure changes by +2.68 and −1.62 GPa, which is a bulk modulus of 108 GPa. Each 1% of volume changes a by 0.10%, b by 0.18% and c by 0.73%, and the angles too.", "The r²SCAN gap changes by −19 meV when squeezed and by +35 meV when stretched. Those make no single slope. The squeezed side alone gives a dE/d ln V of 0.93 eV and the stretched side 1.77, and neither counts as a result.", "The least direct gap changes by −1 meV when squeezed and by +16 meV when stretched. Those make no single slope. The squeezed side alone gives a dE/d ln V of 0.06 eV and the stretched side 0.80, and neither counts as a result.", "A small strain leads to a lower energy, so the structure may be unstable, and these results are for it with its symmetry kept.", "The remaining notes are on the crystal's structure and ground state.", "The crystal lies 112 meV per atom above another structure of this formula, a measured one (COD 2106117) in space group Cmcm."]}, "run_times": {"this_property": ["r²SCAN relaxation in a fixed cell, 9 runs (12 atoms, 240 k-points): from 8 s (1 step) to 19 s (7 steps) on 16 vCPUs (AMD EPYC), summing to 2.3 min.", "r²SCAN single point with band energies, 3 runs (12 atoms, 72 k-points): from 13 s (bands at 67 k-points) to 19 s (bands at 79 k-points) on 4 vCPUs (AMD EPYC), summing to 50 s.", "Together these used 40 vCPU-minutes."]}}